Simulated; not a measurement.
{"formula": "YFeO4", "space_group": "I4_1/amd", "property": "lattice thermal conductivity", "of": {"temperature_K": 600}, "method": {"name": "the phonons' Boltzmann equation with three-phonon, four-phonon and isotope scattering but none by spins, and wave-like tunnelling between branches, on forces from r²SCAN+U", "program": "The DFT code, phono3py 4.13 and FourPhonon 1.3, with our own scripts for the force constants", "known_error": "In our test of r²SCAN near 300 K on 7 crystals with such strongly damped phonons, it was typically a factor of 1.4 from the measured value, and mostly too low. None of those was a metal or a magnet, or held hydrogen."}, "notes": ["The crystal is taken as perfectly ordered, and any mixing of its elements on one kind of site, as in a solid solution, would usually lower the conductivity, and greatly if their masses differ widely.", "The conductivity is a mean over directions, for the perfect lattice as it is at 0 K, whether or not that survives to this temperature.", "The force constants were fitted to the forces in 76 randomly displaced supercells, with Born charges found by perturbation theory with PBEsol+U, on the crystal as relaxed in that, with a U of 3.5 eV on Fe.", "The forces are those of the ferromagnetic state that was calculated, at 0 K. Heat that the spins carry is left out, and so is their scattering of phonons. That scattering would lower the lattice's part, above all where the spins are disordered. In our test at 300 K, MnF₂, MnO and MnTe, and NiO and Fe₂O₃ with a U, came out at 0.7 to 1.4 times their measured conductivities, but Cr₂O₃ at 3.4 times.", "The strongest bonds set the cubic forces' share, which says little of a loosely held atom.", "The carriers' medians are weighted by the heat that each mode carries, and that of the free path needn't be the product of the other two. These medians follow whichever modes still carry the heat, so more scattering can raise them.", "Branches are counted from the lowest at each wavevector.", "The phonons' mesh has 686 wavevectors, and a listed mode's share of the heat is that of all its equivalent wavevectors together. The modes nearest Γ also stand for the longer waves that the mesh misses, so their shares, and those of the lowest frequencies, depend on the mesh. The four-phonon rates are sampled at random, so the lifetime and share of a mode that is scattered mostly that way can be far off.", "Tunnelling between branches is in the conductivity, and is left out of the shares of the heat and of the medians.", "The heat capacity and the diffusivity too are the vibrations' alone.", "Wavevectors q are in the reciprocal axes of the conventional cell.", "The remaining notes are on the crystal's structure and ground state.", "In our tests on oxides, the gap in r²SCAN with a U missed measured ones by 0.5 eV on average, and was about as often too wide as too narrow.", "r²SCAN+U can choose the wrong magnetic order, or give one to a crystal that really has none."], "caution": "Some of these results are doubtful; see the notes after them.", "structure": {"origin_choice": 2, "cell": {"a": 7.062, "c": 6.351}, "sites": [["Y", "4a", 0, 0.75, 0.125], ["Fe", "4b", 0, 0.25, 0.375], ["O", "16h", 0, 0.0743, 0.1894]], "relaxed_in": "r²SCAN+U (U = 2.5 eV on Fe)", "starting_structure": "a calculated one from the Alexandria database"}, "values": {"conductivity_W_per_m_K": 3.9, "conductivity_by_axis_W_per_m_K": {"a": 3.3, "b": 3.3, "c": 5.1}, "isotopically_pure_conductivity_W_per_m_K": 3.9, "conductivity_in_100_nm_grains_W_per_m_K": 3.3, "conductivity_by_axis_within_one_100_nm_grain_W_per_m_K": {"a": 2.7, "b": 2.7, "c": 4.4}, "frequency_below_which_heat_is_carried_in_100_nm_grains_cm-1": {"50%": 86, "90%": 225}, "percent_of_heat_by_the_lowest_three_branches_in_100_nm_grains": 62, "lattice_thermal_diffusivity_mm2_per_s": 1.3, "isochoric_heat_capacity_MJ_per_m3_K": 2.91, "heat_carriers": {"median_free_path_nm": 9.2, "median_speed_km_per_s": 3.1, "median_lifetime_ps": 2.6, "percent_of_heat_capacity_that_carries_half_the_heat": 1.6}, "frequency_below_which_heat_is_carried_cm-1": {"50%": 74, "90%": 192}, "percent_of_heat_by_frequency_cm-1": {"0 to 50": 27, "50 to 100": 38, "100 to 150": 17, "150 to 200": 10, "200 to 250": 2, "250 to 300": 1, "300 to 350": 1, "350 to 400": 0, "400 to 450": 0, "over 450": 5}, "percent_of_heat_by_branch": {"1": 32, "2": 26, "3": 10, "4": 5, "5": 1, "6": 4, "7 to 36": 22}, "modes_that_carry_the_most_heat": [{"branch": 1, "at": "q = (1/7, 0, 0)", "equivalent_wavevectors": 4, "frequency_cm-1": 12, "speed_km_per_s": 1.7, "lifetime_ps": 150, "percent_of_heat": 3.7}, {"branch": 3, "at": "q = (1/7, 0, 1/7)", "equivalent_wavevectors": 8, "frequency_cm-1": 73, "speed_km_per_s": 7.5, "lifetime_ps": 3.9, "percent_of_heat": 3.2}, {"branch": 2, "at": "q = (1/7, 0, 0)", "equivalent_wavevectors": 4, "frequency_cm-1": 19, "speed_km_per_s": 2.8, "lifetime_ps": 46, "percent_of_heat": 2.9}, {"branch": 1, "at": "q = (1/7, 0, 1/7)", "equivalent_wavevectors": 8, "frequency_cm-1": 26, "speed_km_per_s": 2.8, "lifetime_ps": 24, "percent_of_heat": 2.7}, {"branch": 3, "at": "q = (0, 0, 1/7)", "equivalent_wavevectors": 2, "frequency_cm-1": 65, "speed_km_per_s": 8.5, "lifetime_ps": 7.2, "percent_of_heat": 2.4}, {"branch": 2, "at": "q = (1/7, 0, 1/7)", "equivalent_wavevectors": 8, "frequency_cm-1": 43, "speed_km_per_s": 4.3, "lifetime_ps": 6.8, "percent_of_heat": 1.9}, {"branch": 1, "at": "q = (2/7, 1/7, 1/7)", "equivalent_wavevectors": 16, "frequency_cm-1": 50, "speed_km_per_s": 3.9, "lifetime_ps": 5.3, "percent_of_heat": 1.8}, {"branch": 2, "at": "q = (2/7, 1/7, 0)", "equivalent_wavevectors": 8, "frequency_cm-1": 50, "speed_km_per_s": 5.6, "lifetime_ps": 5.0, "percent_of_heat": 1.8}], "heat_capacity_weighted_anharmonic_linewidth_percent_of_frequency": 4.9, "that_linewidth_without_four_phonon_scattering_percent": 3.1, "cubic_forces_at_classical_thermal_displacements_percent_of_harmonic": 25, "four_phonon_percent_of_heat_carrying_phonons_scattering": 21, "tunnelling_percent_of_conductivity": 15}, "ground_state": {"method": "r²SCAN+U", "program": "dft", "energy_above_hull_meV_per_atom": 204, "magnetic_order": "ferromagnetic"}, "notes_on_the_results": {"notes": ["The conductivity would be 32% higher without four-phonon scattering, and unchanged in the relaxation-time approximation.", "Our own correction for the longest sound waves, which phono3py's mesh samples poorly, gives 9% of the conductivity.", "The grains' walls are taken to scatter every phonon. The conductivity in grains includes 0.59 W/(m K) of tunnelling, which was calculated again with the walls' scattering added to the modes' widths. The values by axis within one grain include tunnelling.", "Tunnelling isn't calculated again for the mean values without four-phonon scattering and with one isotope of each element, but is held at 0.59 W/(m K).", "By the fitted force constants, the lowest optical mode at Γ is 65 cm⁻¹, moving the atoms mostly perpendicular to c, with 100% of its kinetic energy on O; and the lowest mode of the waves that double the cell, at the zone-boundary point q = (0, 0, 1), is 52 cm⁻¹, moving the atoms mostly perpendicular to c, with 44% of its kinetic energy on Y, 31% on Fe and 25% on O. A mode can be low because its atoms are heavy, so these shares needn't show which atom is held most loosely.", "At 600 K its phonons are strongly damped. Heat then also shifts their frequencies, which is left out, and can change the value by a third or more.", "A separate calculation of its harmonic spectrum, by frozen waves, found no imaginary mode at its own wavevectors.", "The remaining notes are on the crystal's structure and ground state.", "The gap depends on the magnetic order: on the k-points of the final runs in r²SCAN+U, an order with opposed spins at +5.9 meV per Fe has a gap about 0.5 eV wider than the given order's."]}, "run_times": {"this_property": ["Drawing of randomly displaced supercells: 2 s on 4 vCPUs (AMD EPYC).", "r²SCAN+U single point, 80 runs (spin-polarised): from 31 s (48 atoms, 3×3×3 k-mesh) to 3.0 min (60 atoms, 32 k-points) on 16 vCPUs, summing to 81 min.", "PBEsol+U single point, 9 runs (12 atoms, spin-polarised): from 7 s (32 k-points, light settings) to 16 s (256 k-points) on 4 vCPUs (AMD EPYC), summing to 88 s.", "PBEsol+U search for the lowest filling of the orbitals, 2 runs (12 atoms, 3×3×3 k-mesh, spin-polarised, light settings): 5 s each on 4 vCPUs (AMD EPYC).", "PBEsol+U relaxation (12 atoms, 5×5×5 k-mesh, spin-polarised, 7 steps): 20 s on 4 vCPUs (AMD EPYC).", "PBEsol+U single point with band energies (12 atoms, 256 k-points, bands at 97 k-points, spin-polarised): 9 s on 16 vCPUs (AMD EPYC).", "PBEsol+U single point with band energies (12 atoms, 256 k-points, bands at 21 k-points, spin-polarised): 19 s on 4 vCPUs (AMD EPYC).", "PBEsol+U DFPT permittivity and Born charges with their ground state (12 atoms, 256 k-points, further k-points of its own for the field's response, spin-polarised): 54 s on 16 vCPUs (AMD EPYC).", "phono3py and FourPhonon, phonon Boltzmann transport with three-phonon scattering and randomly sampled four-phonon processes, after a fit of force constants to given forces (12 atoms, 686 three-phonon q-points): 2.9 min on 16 vCPUs (Intel Xeon).", "Together these used 23 vCPU-hours."]}}